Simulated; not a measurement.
{"formula": "Ti4O7", "space_group": "P-1", "property": "relaxed structure and ground state", "method": {"name": "rev-vdW-DF2", "program": "VASP 6.6.1", "in_general": "The crystal is relaxed with density functional theory in VASP, a plane-wave PAW code, using rev-vdW-DF2, a nonlocal van der Waals functional, with spin. DFT starts from a learned potential's guess (PET-MAD or PET-OMat) where that lies near the starting structure, and from the starting structure too where the guess goes far. A few collinear magnetic orders are tried wherever a moment survives, and the relaxation keeps the starting symmetry unless such an order lowers it. All this is at 0 K, for perfectly ordered crystals, without zero-point energy, spin–orbit coupling or a Hubbard U. VASP gives the energies, forces and stresses, and our own optimiser moves the atoms and the cell, with the stress corrected for the finite cutoff.", "caveats": ["The ground state's runs didn't search the filling of the open d or f shell, so a state of lower energy, perhaps with a gap, may have been missed."]}, "structure": {"cell": {"a": 5.587, "b": 6.898, "c": 7.127, "alpha": 64.23, "beta": 71.29, "gamma": 75.29}, "sites": [["Ti", "2i", 0.184, 0.0957, 0.2642], ["Ti", "2i", 0.1868, 0.0972, 0.7608], ["Ti", "2i", 0.284, 0.6237, 0.5927], ["Ti", "2i", 0.2843, 0.6331, 0.0834], ["O", "2i", 0.0257, 0.1742, 0.5186], ["O", "2i", 0.086, 0.3856, 0.7668], ["O", "2i", 0.1729, 0.7786, 0.798], ["O", "2i", 0.2063, 0.9471, 0.0671], ["O", "2i", 0.3537, 0.3365, 0.0865], ["O", "2i", 0.3888, 0.5337, 0.3476], ["O", "2i", 0.4649, 0.8957, 0.3728]], "relaxed_in": "rev-vdW-DF2", "starting_structure": "a measured one from the Crystallography Open Database", "before_relaxation": {"space_group": "P-1", "cell": {"a": 5.594, "b": 6.913, "c": 7.13, "alpha": 64.09, "beta": 70.98, "gamma": 75.32}, "sites": [["Ti", "2i", 0.1813, 0.0987, 0.2582], ["Ti", "2i", 0.1875, 0.1005, 0.7573], ["Ti", "2i", 0.2826, 0.6281, 0.5915], ["Ti", "2i", 0.2828, 0.6319, 0.0892], ["O", "2i", 0.0271, 0.1692, 0.5218], ["O", "2i", 0.0862, 0.3862, 0.7631], ["O", "2i", 0.1762, 0.7792, 0.8001], ["O", "2i", 0.2091, 0.9468, 0.0622], ["O", "2i", 0.3536, 0.3404, 0.083], ["O", "2i", 0.3915, 0.5318, 0.3456], ["O", "2i", 0.4602, 0.8956, 0.373]]}}, "values": {"volume_Å3_per_atom": 10.55, "density_g_per_cm3": 4.34, "formation_energy_eV_per_atom": -3.171, "band_gap_eV": 0.0, "magnetic_order": "ferromagnetic", "net_spin_moment_μB_per_formula_unit": 0.78, "largest_atomic_spin_moment_μB": 0.24}, "measured": ["Measured at an unlisted temperature: a = 5.594 Å, b = 6.913 Å, c = 7.130 Å, α = 64.09°, β = 70.98° and γ = 75.32° (Hodeau and Marezio, Journal of Solid State Chemistry, 1979; COD 1008049). The relaxed volume is 0.1% smaller. In the measured cell, the relaxed fractional coordinates put every atom within 0.05 Å of its measured place."], "notes_on_the_results": {"notes": ["Relaxed Ti₄O₇: space group P-1, 22 atoms in the primitive cell, 10.55 Å³ per atom, 4.34 g/cm³", "Neighbours: Ti1, Ti2, Ti3 and Ti4 have 6 O at 1.86 to 2.17 Å [TiO₆ octahedron, uneven bonds, angles 77 to 104°]. O1, O3 and O4 have 4 Ti at 1.99 to 2.17 Å. O2, O5, O6 and O7 have 3 Ti at 1.86 to 2.09 Å. The shortest Ti–Ti distance is 2.82 Å.", "Formation energy: −3.171 eV per atom, from ω-Ti (space group P6/mmm; rev-vdW-DF2 puts this form 11 meV per atom lower than hcp Ti) and O₂ molecules.", "Magnetism: ferromagnetic, with a net moment of 0.78 μB per formula unit (μ₀M = 0.078 T). The moments within atomic spheres, whose radii are about 0.4 of each atom's shortest bond and so grow with it, are Ti1 0.06, Ti2 0.06, Ti3 0.17, Ti4 0.24 μB.", "This is the lowest state found from nine collinear starts. On the structure relaxed from parallel spins, rougher runs with fewer k-points give the states these energies in meV per magnetic atom: parallel, 0; parallel on Ti4 with Ti3 opposed (0.2 μB on only half of the Ti), +5.3; no moments, +8.2. With each relaxed and with the full k-points, the best other state lies 4.2 meV per magnetic atom higher. The atoms that count as magnetic here are half of the Ti.", "Band gap (rev-vdW-DF2): none, so it is a metal. The density of states at the Fermi level, averaged over about 0.1 eV, is 0.47 per eV per atom. Its spin polarisation is 30%, in favour of the majority spin."]}, "run_times": {"this_calculation": ["The learned potential PET-MAD, first guess at the structure, which DFT may not use (22 atoms): 12 s on 4 vCPUs (AMD EPYC).", "VASP, rev-vdW-DF2 single point, 13 runs: from 1.9 min (22 atoms, 24 k-points, spin-polarised, light settings) to 23 min (22 atoms, 210 k-points, spin-polarised) on 32 vCPUs, summing to 2.0 h.", "The learned potential PET-OMat, finite-difference Hessian to precondition DFT's relaxation, 2 runs (22 atoms): 16 to 17 s each on 4 vCPUs (AMD EPYC).", "VASP, rev-vdW-DF2 relaxation, 2 runs (22 atoms, 100 k-points, 5 steps): 21 min and 26 min (spin-polarised) on 32 vCPUs.", "VASP, rev-vdW-DF2 single point with band energies (22 atoms, 210 k-points, bands at 294 k-points, spin-polarised): 41 min on 32 vCPUs (Intel Xeon).", "Together these used 110 vCPU-hours."]}}